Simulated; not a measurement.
{"formula": "InNb4S8", "space_group": "F-43m", "property": "optical response and colour of a metal", "method": {"name": "r²SCAN", "program": "dft", "known_error": "In our tests on 21 metals, its reflectance near 633 nm missed the measured one by 4 percentage points in the median, but by 19 to 28 in copper, TiN and AuAl₂, and in an earlier test by 38 in VN."}, "notes": ["The spectrum is that of independent particles, without local fields or spin–orbit coupling. The free electrons' damping isn't calculated, but taken as 0.1 eV. The transitions between bands are smeared by 0.1 eV, and their lifetimes, which would smooth peaks and dips, are left out.", "A reflectance is a flat surface's at normal incidence, and the colour is that of its mirror reflection in daylight. They and ε are means over polarisations. The film is free-standing and has that mean ε, and the sunlight is AM1.5G. The sphere is far smaller than the wavelength, and a value for a range is a mean over photon energy. The dip is the lowest clear local minimum from 390 to 750 nm, and its place is only rough.", "The lowest plasmon is taken as the first energy at which ε₁ rises through zero with an ε₂ under 2, or under 5 if that zero is sharp. The strongest peak of energy loss can lie far higher."], "caution": "The crystal's structure or ground state is in some doubt; see the notes after the results.", "structure": {"cell": {"a": 10.186}, "sites": [["In", "4a", 0, 0, 0], ["Nb", "16e", 0.3956, 0.3956, 0.3956], ["S", "16e", 0.1387, 0.1387, 0.1387], ["S", "16e", 0.63, 0.63, 0.63]], "relaxed_in": "r²SCAN", "starting_structure": "a calculated one from the Alexandria database"}, "values": {"unscreened_plasma_energy_of_free_electrons_eV": 1.1, "lowest_plasmon_eV": 0.53, "interband_onset_eV": null, "width_of_clear_window_above_plasmon_eV": 0.0, "reflectance_percent": {"450 nm": 37, "550 nm": 35, "633 nm": 32, "650 nm": 31}, "permittivity_at_633_nm": {"ε1": 12, "ε2": 3.9}, "dip_in_reflectance": {"wavelength_nm": 720, "reflectance_percent": 27}, "interband_ε2": {"0.5 eV": 3.7, "0.75 eV": 0.95, "1 eV": 12, "1.25 eV": 2.1, "1.5 eV": 5.3, "2 eV": 4.5, "3 eV": 7.6, "5 eV": 7.7}, "colour_CIELAB": {"L*": 65, "a*": 1, "b*": -1, "C*": 1}, "sunlight_absorbed_by_an_opaque_piece_percent": 69, "daylight_through_a_10_nm_film_percent": 46, "absorption_of_a_small_sphere_in_water_um2_per_um3": {"400 to 700 nm": 7.7, "700 to 1350 nm": 3.9}, "mean_interband_ε2_from_800_to_2500_nm": 4.3}, "ground_state": {"method": "r²SCAN", "program": "dft", "energy_above_hull_meV_per_atom": 33, "magnetic_order": "none"}, "notes_on_the_results": {"notes": ["The mean ε₁ first rises through zero at 0.14 eV, but with an ε₂ of 50 that is too damped to count as a plasmon. The lowest zero that is sharp, or has little loss, is the plasmon at 0.53 eV.", "Up to 8 eV, the mean ε₂ of the transitions between bands has 5 peaks, of which the lowest in energy and the most prominent are 12 at 1.0 eV, 8.3 at 2.3 eV, 11 at 2.9 eV and 14 at 6.0 eV. It is already over 1 at 0.3 eV, the lowest energy that is looked at, so no onset is given. It is over 1 at the plasmon, so no clear window, in which it would stay under 1, opens there.", "Between 0.5 and 5 eV, a small sphere of it in water absorbs with its most prominent peak at 0.51 eV, where its cross-section for each volume is 11 μm² per μm³ and ε is −1.4 + 4.0i. By 5 eV that cross-section has risen further, to 25. The sphere's plasmon needs ε₁ near −3.5 and a small ε₂.", "The remaining notes are on the crystal's structure and ground state.", "The crystal lies 33 meV per atom above another structure of this formula, one built by analogy with a form of NiNb₄S₈, in space group P6_3/mmc.", "The ground state's Fermi level lies about 0.2 eV above a gap of about 0.4 eV, with 1 electron between them for every 13 atoms."]}, "run_times": {"this_property": ["r²SCAN single point with independent-particle optics (13 atoms, 6×6×6 k-mesh, 153 bands, k·p interpolation between the k-points): 77 s on 4 vCPUs (Intel Xeon)."]}}